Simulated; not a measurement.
{"formula": "K2TeO3", "space_group": "P-3", "property": "point defect", "of": {"defect": "F on O's site"}, "method": {"name": "HSE06 supercell at one k-point, with the atoms held where r²SCAN left them after a search in PBEsol, and corrected for its size", "program": "VASP 6.6.1, with our DFT code for the band gap and the permittivities, and pydefect 0.10.1 for the correction"}, "notes": ["Charges from +1 to −1 were calculated, in a supercell of 72 atoms whose images lie 10.9 Å apart. There, at one mean-value k-point, away from Γ, VASP relaxed twelve defect structures with PBEsol, and then, with r²SCAN, the best at each charge that the defect held. A relaxation stops, often at its first step in the second functional, once it is predicted to gain under 4 meV more in the first or 8 meV in the second, and that gain is counted. One that runs out of steps may have up to 50 meV left. The size correction (after Kumagai and Oba) uses a static permittivity of 5.6 to 7.1 by axis.", "VASP then ran HSE06 on three of the defect's structures and on the perfect cell, with the atoms held. Those are the states that were stable in r²SCAN or might become so, and the hybrid hasn't tested any other charge. The valence-band top is the perfect cell's highest level, moved by r²SCAN's step from its k-point to the true top, and the gap of 4.8 eV is HSE06's by our DFT code. These values leave out spin–orbit coupling, which hardly changes the ground state's gap.", "Only the nearest neighbours are listed, so longer bonds may be left out.", "The remaining notes are on the crystal's structure and ground state.", "The gap in r²SCAN is typically 20 to 30% too narrow, by our tests."], "caution": "Some of these results are doubtful; see the notes after them.", "structure": {"cell": {"a": 6.293, "c": 7.045}, "sites": [["K", "1a", 0, 0, 0], ["K", "1b", 0, 0, 0.5], ["K", "2d", "1/3", "2/3", 0.1211], ["Te", "2d", "1/3", "2/3", 0.6419], ["O", "6g", 0.1058, 0.3792, 0.7635]], "relaxed_in": "r²SCAN", "starting_structure": "a measured one from the Crystallography Open Database"}, "values": {"host_band_gap_eV": 4.76, "stable_charges": [1, -1], "transition_levels": [{"charges": "+1/-1", "above_valence_band_eV": 3.1, "below_conduction_band_eV": 1.66}]}, "ground_state": {"method": "r²SCAN", "program": "our DFT code", "energy_above_hull_meV_per_atom": 0, "magnetic_order": "none"}, "notes_on_the_results": {"notes": ["As the Fermi level rises through the gap, the defect's charge goes from +1 to −1. (+1/−1) lies 3.10 eV above the valence-band top and 1.66 eV below the conduction-band bottom. It takes more than one electron at once (negative U), and there the charge 0 lies 0.19 eV higher.", "Counting from the valence-band top, the study from r²SCAN's energies, in the same gap, has (+1/−1) at 3.04 eV.", "At a charge of +1, it has 1 Te at 2.17 Å and 4 K at 2.75 to 2.87 Å, where O had 1 Te at 1.86 Å and 4 K at 2.71 to 3.01 Å, and one O atom has moved 1.4 Å towards the defect's site. At a charge of −1, it has 1 Te at 2.40 Å, 4 K at 2.49 to 2.99 Å and 1 O at 2.89 Å, where O had 1 Te at 1.86 Å, 3 K at 2.71 to 2.83 Å and 1 O at 2.86 Å, and lies 0.5 Å off the site, and one O atom has moved 1.9 Å towards the defect's site.", "At a charge of 0, HSE06 leaves a force of 0.7 eV/Å, net of any in the perfect cell, on an atom of a localised state that misses being stable by 0.19 eV, so that state might gain up to some tenths of an eV by relaxing.", "HSE06 often makes so wide a gap too narrow, by a few tenths of an eV or, in the widest, by over 2 eV, so levels may lie further from one edge or both than is given, and one just inside the true gap may be missed.", "Another form of this crystal is 3 meV per atom lower, so this one may be unstable to a distortion that this supercell can't hold."], "on_the_method": {"known_error": "Twenty donors' levels were 0.13 eV from measured ones on average, but the eight deeper than 0.1 eV were 0.3 off and the worst 1.2."}}, "run_times": {"this_property": ["Our DFT code, r²SCAN single point (12 atoms, 4×4×4 k-mesh): 8 s on 4 vCPUs (AMD EPYC).", "Our DFT code, HSE06 single point with band energies (12 atoms, 3×3×3 k-mesh, bands at 3 k-points): 43 s on 16 vCPUs (AMD EPYC).", "Our DFT code, r²SCAN single point with band energies (12 atoms, 81 k-points, bands at 4 k-points): 9 s on 4 vCPUs (AMD EPYC).", "Our DFT code, r²SCAN DFPT Γ-point phonons, permittivity and Born charges with their ground state (12 atoms, 4×4×4 k-mesh, further k-points of its own for the field's response): 24 s on 16 vCPUs (AMD EPYC).", "pydefect, finite-size charge corrections, 13 runs: 2 to 3 s each on 4 vCPUs (AMD EPYC), summing to 29 s.", "Its runs, timed or not, include those on the perfect crystal, and the semilocal search for the defect's structures."]}}